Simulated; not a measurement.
{"fragment": "CuCl", "formula": "CuCl", "covered_by": "CH3*, 6 in the cell, or 4.1 a nm²", "face": "θ-CuAl₂(001)", "about": "Part of a network of reactions for the thermal atomic layer deposition of CuAl2 on itself. The slab was cut from the crystal at rev-vdW-DF2's lattice (a = 6.044, c = 4.870 Å), and is 7.1 Å thick, with its lowest 55% of atoms held and Al outermost. In rev-vdW-DF2 it had the lowest surface energy of 29 endings of 9 low-index faces that aren't polar, each in its smallest cell, at chemical potentials midway between those of the film's equilibria with its two neighbouring solids. In rev-vdW-DF2's tests of this slab with Cl, CO and an adatom, a finer k-mesh than the energies' moved an energy of adsorption by up to 0.07 eV (5.8%), a wider cell (where the site was the same) by 0.02 eV (1.8%), and more held layers by 0.10 eV (8.0%), where the percentages are of those energies' mean size. The film is taken to be this form of the crystal, though it may grow in another, or be amorphous.", "method": "Plane-wave PAW DFT in our DFT code. rev-vdW-DF2 made the structures and vibrations, from starts that learned potentials proposed, and r²SCAN+rVV10, optB88-vdW and RPBE are single points on those structures. optB88-vdW is close kin to rev-vdW-DF2, so their agreement shows little. RPBE has no dispersion, so it binds large fragments too weakly, to the slab and to each other. A star marks what is adsorbed. Energies are electronic, with no zero-point energy unless they say so. PET-MAD ran with D3 dispersion. The slab is Al64Cu24, with its lowest 48 atoms held, in a cell of 1.46 nm² by 22.5 Å, with a dipole correction. Its k-mesh is 3×3 for structures and 3×3 for energies, which are extrapolated from a Gaussian smearing of 0.2 eV. Each energy had a search for lower electronic states. rev-vdW-DF2's also tested for a magnet, and the other methods have spin only where it found one. In a bond or a structure the slab's atoms are marked (s) and the layer's (l), and z is from the slab's highest atom under the layer alone. Atoms count as bonded within 1.22 times the sum of their covalent radii plus 0.1 Å, and hollows of different stacking aren't told apart. Wavenumbers are with the slab held still, so by the reduced mass the stretch of a bond to one of its atoms is too low, by up to about half where that atom is much the lighter. The layer is held still too, so the stretch of a heavy atom's bond to one of its light atoms can be several times too low. The layer's copies are spectators, and whatever the equation names is added to them. Every structure has that same count, which stay whole on the slab but are arranged anew, and its energy is taken against the layer alone, as its own search arranged it, which needn't be the lowest way. What is added can squeeze the spectators into the rest of a small cell, which can cost more than on a wide face at this coverage. Only a metal atom that is added, bare or in a complex, may bond to spectators, and not if one of its ligands is their like. Any other bond to one counts as another species, and so as another step. Whether such a layer would form, or last at a process's temperature, isn't tested here.", "the_layer_alone_in_rev-vdW-DF2": {"copies_by_their_bonds": {"C to 1 Al": 6}, "it_rebuilds_the_face": "It moves atoms of the slab by up to about 0.8 Å."}, "known_errors": ["Against 9 binding energies of H, O and small molecules on Ru, Rh and Ir, derived from measurements, the mean absolute error was 0.33 eV (29% of the mean size) in rev-vdW-DF2, 0.49 (43%) in r²SCAN+rVV10, 0.33 (29%) in optB88-vdW and 0.29 (25%) in RPBE. In rev-vdW-DF2, all of them were too strong. RPBE's error is mostly that of NH₃ and two alkanes, which it binds too weakly or not at all. In rev-vdW-DF2, 7 differences between them of over 0.2 eV (0.61 on average) were 25% off, and 100% had the right sign. So rev-vdW-DF2 missed our pass mark (0.2 eV and 25%, with differences under 50% off and 85% right in sign). Trends between faces are barely tested. No measured case had a halogen, a precursor or a large ligand, or was on Mo or a compound.", "In all 26 whole reactions that were checked against tabulated enthalpies (of metal halides, carbonyls and RuO₄), all four methods put the way from the gaseous precursor to the film too far uphill, by a mean 1.6 to 1.9 eV a molecule (47% to 57% of the mean size). Their spread doesn't show this error, and how it's shared among the steps is unknown.", "That check is of clean faces. Among spectators only two values were checked, water's binding among O on Ru and CO's barrier to burning among O on Rh (with 0.44 of a layer, against the measured 0.5), and the mean absolute error was 0.18 eV (20% of the mean size) in rev-vdW-DF2, 0.33 (37%) in r²SCAN+rVV10, 0.18 (21%) in optB88-vdW and 0.27 (30%) in RPBE. These are too few for a pass.", "A lower arrangement may exist. A fragment that is no step's reactant has seldom had such a start.", "Of 161 random states and tops on covered faces, a search twice as long from another seed found one lower by over 0.1 eV for 29 (18%), by 1.12 eV at most, and only a higher one for 25. It found one for 1 of the 2 that had none.", "In 14 random cases with no spin in the narrower cells, VASP's r²SCAN+rVV10 gave the saddles' heights over their two ends within 0.008 eV of this program's on average (1.0% of their mean size), and 0.04 eV at worst."], "search": "The learned potential PET-MAD relaxed 56 starts, and then 32 changes to the lowest. The starts brought the free molecule down onto the layer or into a hole in it, or took its poses from the clean face, so a lower form may lie behind a barrier. Some were set aside, as it broke up (6 starts). Another learned potential relaxed the lowest again. DFT relaxed 5 of the proposed structures.", "reaction": "CuCl(g) → CuCl*", "its_energy_eV": {"covered": {"rev-vdW-DF2": -3.26, "r²SCAN+rVV10": -3.83, "optB88-vdW": -3.26, "RPBE": -2.56, "range": "1.27 eV, 39% of their mean size (0.57 eV without RPBE)", "signs": "agree"}, "clean": {"rev-vdW-DF2": -3.32, "r²SCAN+rVV10": -3.65, "optB88-vdW": -3.34, "RPBE": -2.73}}, "rise_from_the_clean_face_eV": {"rev-vdW-DF2": 0.07, "r²SCAN+rVV10": -0.19, "optB88-vdW": 0.08, "RPBE": 0.17, "range": "0.36 eV, 282% of their mean size (0.27 eV without RPBE)", "signs": "differ"}, "entrance": "PET-MAD pressed the molecule through the layer onto the slab and lifted it off in several ways, and DFT relaxed only the highest point of the lowest one or two, with the height of its centre held and springs that keep its bonds from stretching far, which can raise it. A point whose layer then moved by over 0.8 Å is passed over, so the easiest way in may be lower. It lay 4.0 Å from the slab, and at -1.16 eV against the free molecule in rev-vdW-DF2. So no clear barrier over the gas was seen, but the potential may hide one further in.", "in_rev-vdW-DF2": {"bonded": "Cu to 4 Al and 1 Cu; Cl to 1 Al", "bonded_on_the_clean_face": "Cu to 4 Al and 1 Cu; Cl to 1 Al", "bonds_to_the_slab_Å": {"Cu1–Cu(s)": [2.39], "Cu1–Al(s)": [2.4, 2.61, 2.62, 2.82], "Cl2–Al(s)": [2.37]}, "own_bonds_Å": {"Cu1–Cl2": 2.27}, "bader_charge_e": -1.17, "bader_charges_e": {"Cu1": -0.46, "Cl2": -0.71}, "work_function_eV": {"the_layer_alone": 4.43, "with_it": 4.53}, "to_the_nearest_spectators_Å": ["Cl2–H(l) 3.14", "Cl2–C(l) 3.62", "Cu1–C(l) 4.53"], "structure_Å": "Cu1 0.00 0.00 0.81; Cl2 -1.04 -1.56 2.09; Cu(s) -0.19 -0.17 -1.57; Al(s) 0.83 1.89 -0.41; Al(s) 2.06 -0.91 -0.53; Al(s) -2.37 0.72 -0.54; Al(s) -1.17 -2.09 -0.21; H(l) -1.04 -4.70 2.32; C(l) -4.66 -1.43 1.92; C(l) 4.22 1.20 1.92"}, "doubts": ["Some of these results are doubtful; see the notes after them."], "notes_on_the_results": {"doubts": ["CuCl*, with the layer, moves an atom of the slab by about 0.82 Å, so it doesn't simply lie on the face as that was cut.", "In rev-vdW-DF2 2 of 5 starts of CuCl* didn't stay as they were. The lowest of those became Cu* + Cl*, 0.29 eV below the given state, which may be short-lived.", "On PET-MAD 6 of 56 starts of CuCl* broke up, so it may split where it reaches the slab, as most of those starts put it in a ready hole in the layer. Its state is only the lowest that stayed whole.", "In rev-vdW-DF2 2 of 7 starts of CuCl* on the clean face didn't stay as they were. The lowest of those became Cu* + Cl*, 0.13 eV below the given state, which may be short-lived."]}, "run_times": ["a search for a fragment's layers with the learned potential PET-MAD (168 atoms): 4,429 s on 16 vCPUs (AMD EPYC).", "anneals by molecular dynamics, and relaxations with a learned potential, and not DFT (112 atoms): 101 s on one shared H100.", "relaxations with a learned potential, and not DFT, 2 runs (112 to 114 atoms): 1 to 2 s each on one shared H100.", "rev-vdW-DF2 relaxation of a slab in our DFT code, 5 runs (112 atoms): 94 to 298 s each on 16 vCPUs (AMD EPYC).", "rev-vdW-DF2 single point on a slab in our DFT code, with a search for lower electronic states, 6 runs (112 to 114 atoms): 40 to 704 s each on 16 vCPUs (AMD EPYC, Intel Xeon).", "a search for a fragment's poses with the learned potential PET-MAD (90 atoms): 260 s on 16 vCPUs (AMD EPYC).", "a search for a fragment's poses among spectators with the learned potential PET-MAD (114 atoms): 635 s on 16 vCPUs (Intel Xeon).", "rev-vdW-DF2 relaxation of a slab in our DFT code, 5 runs (114 atoms): 127 to 387 s each on 32 vCPUs (Intel Xeon).", "r²SCAN+rVV10 single point on a slab in our DFT code, with a search for lower electronic states, 4 runs (112 to 114 atoms): 110 to 350 s each on 16 vCPUs (AMD EPYC, Intel Xeon).", "optB88-vdW single point on a slab in our DFT code, with a search for lower electronic states, 4 runs (112 to 114 atoms): 34 to 109 s each on 16 vCPUs (AMD EPYC, Intel Xeon).", "RPBE single point on a slab in our DFT code, with a search for lower electronic states, 4 runs (112 to 114 atoms): 30 to 94 s each on 16 vCPUs (AMD EPYC).", "rev-vdW-DF2 force constants of an adsorbate by finite differences in our DFT code (114 atoms): 312 s on 16 vCPUs (AMD EPYC).", "rev-vdW-DF2 relaxation with a molecule's height held in our DFT code, with the learned potential PET-MAD choosing the steps, 2 runs (114 atoms): 141 to 300 s each on 32 vCPUs (Intel Xeon)."]}